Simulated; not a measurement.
{"formula": "MgSiO3", "space_group": "R-3", "property": "relaxed structure and ground state", "method": {"name": "optB86b-vdW", "program": "VASP 6.6.1", "in_general": "The crystal is relaxed with density functional theory in VASP, a plane-wave PAW code, using optB86b-vdW, a nonlocal van der Waals functional, with spin. DFT starts from a learned potential's guess (PET-MAD or PET-OMat) where that lies near the starting structure, and from the starting structure too where the guess goes far. A few collinear magnetic orders are tried wherever a moment survives, and the relaxation keeps the starting symmetry unless such an order lowers it. All this is at 0 K, for perfectly ordered crystals, without zero-point energy, spin–orbit coupling or a Hubbard U. VASP gives the energies, forces and stresses, and our own optimiser moves the atoms and the cell, with the stress corrected for the finite cutoff."}, "values": {"volume_Å3_per_atom": 8.92, "density_g_per_cm3": 3.74, "formation_energy_eV_per_atom": -2.891, "band_gap_eV": 6.07, "least_direct_gap_eV": 6.18, "magnetic_order": "none"}, "structure": {"cell": {"a": 4.765, "c": 13.618}, "sites": [["Mg", "6c", 0, 0, 0.1399], ["Si", "6c", 0, 0, 0.3425], ["O", "18f", 0.0116, 0.3808, 0.9261]], "relaxed_in": "optB86b-vdW", "starting_structure": "a calculated one from the Materials Project", "before_relaxation": {"space_group": "R-3", "cell": {"a": 4.787, "c": 13.729}, "sites": [["Mg", "6c", 0, 0, 0.1396], ["Si", "6c", 0, 0, 0.3421], ["O", "18f", 0.0114, 0.3815, 0.9265]]}}, "notes_on_the_results": {"notes": ["Relaxed MgSiO₃: space group R-3, 10 atoms in the primitive cell, 8.92 Å³ per atom, 3.74 g/cm³", "Neighbours: Mg has 6 O (3 at 2.00 and 3 at 2.18 Å) [MgO₆ octahedron, angles 71 to 101°]. Si has 6 O (3 at 1.78 and 3 at 1.84 Å) [SiO₆ octahedron, angles 81 to 97°]. O has 2 Si at 1.78 and 1.84 Å and 2 Mg at 2.00 and 2.18 Å. The shortest Mg–Si distance is 2.76 Å, Si–Si 2.76 Å and Mg–Mg 2.85 Å.", "Formation energy: −2.891 eV per atom, from hcp Mg (space group P6_3/mmc), Si (space group Fd-3m) and O₂ molecules.", "Magnetism: no moments survive from a start with parallel spins.", "Band gap (optB86b-vdW): 6.07 eV, indirect, from a point near k = (0.12, 0.15, 0.06) to Γ. The least direct gap is 6.18 eV, at Γ. Here k is in the reciprocal axes of the conventional cell."]}, "run_times": {"this_calculation": ["VASP, optB86b-vdW single point, 2 runs (10 atoms): 26 s (4×4×4 k-mesh, spin-polarised, light settings) and 37 s (245 k-points) on 16 vCPUs.", "The learned potential PET-OMat, finite-difference Hessian to precondition DFT's relaxation (10 atoms): 9 s on 4 vCPUs (Intel Xeon).", "VASP, optB86b-vdW relaxation (10 atoms, 4×4×4 k-mesh, 3 steps): 56 s on 16 vCPUs (Intel Xeon).", "VASP, optB86b-vdW single point with band energies (10 atoms, 100 k-points, bands at 190 k-points): 64 s on 16 vCPUs (AMD EPYC).", "Together these used 49 vCPU-minutes."]}}